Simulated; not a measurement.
{"formula": "NaTlAg2Te2", "space_group": "P-3m1", "property": "refractive index and optical absorption", "method": {"name": "r²SCAN+rVV10 by independent particles, moved to HSE06's gap, without excitons, local fields, phonons or spin–orbit coupling", "program": "dft", "known_error": "In our tests on 54 crystals with direct gaps over 1.2 eV, it missed the refractive index measured below the gap by 3% on average, while Abbe numbers were about a quarter too high, and absorption near the edge was often only half the measured."}, "notes": ["If p, d or f levels of Tl and Te form a band edge, spin–orbit coupling mixes them, which can shrink the spread between polarisations.", "The onsets share the error of HSE06's gap. In our tests on 56 compounds of Tl, Pb or Bi, HSE06 without spin–orbit coupling missed the measured gap by 0.5 eV on average, and was usually too wide.", "The remaining notes are on the crystal's structure and ground state.", "The ground state's two gaps alone don't show whether spin–orbit coupling has inverted the bands.", "r²SCAN+rVV10 puts Cu's and Ag's filled d levels too high, so such a compound's gap is typically 0.6 to 1.1 eV too narrow, and can close.", "With spin–orbit coupling a gap in r²SCAN+rVV10 is usually too narrow, unless the bands are inverted, so it needn't be nearer the real one than the gap without."], "caution": "Some of these results are doubtful; see the notes after them.", "values": {"refractive_index_at_long_wavelengths": 3.17, "electronic_permittivity": 10.0, "refractive_index_at_589_nm": 3.47, "refractive_index_at_589_nm_by_polarisation": {"across c": 3.56, "along c": 3.3}, "birefringence_at_long_wavelengths": 0.449, "birefringence_at_589_nm": 0.266, "abbe_number": null, "onset_of_direct_absorption_at_1_per_μm_eV": 1.09, "onset_above_band_gap_eV": 0.04, "onset_of_direct_absorption_at_10_per_μm_eV": 2.37, "direct_absorption_at_589_nm_per_μm": 8.4, "efficiency_of_an_ideal_solar_cell_0.5_μm_thick_by_direct_absorption_percent": 30.5}, "structure": {"cell": {"a": 4.767, "c": 8.337}, "sites": [["Na", "1a", 0, 0, 0], ["Tl", "1b", 0, 0, 0.5], ["Ag", "2d", "1/3", "2/3", 0.2318], ["Te", "2d", "1/3", "2/3", 0.7703]], "relaxed_in": "r²SCAN+rVV10", "starting_structure": "a calculated one from the Alexandria database"}, "ground_state": {"method": "r²SCAN+rVV10", "program": "dft", "energy_above_hull_meV_per_atom": 32, "magnetic_order": "none"}, "notes_on_the_results": {"notes": ["Every transition is moved up by 0.38 eV, which makes the least direct gap 1.07 eV, as in HSE06. The band gap in HSE06 is 1.05 eV, and without phonons nothing is absorbed between the two.", "The transition across r²SCAN+rVV10's least direct gap, at A, is allowed: its Kane energy 2|p|²/m is 6.46 eV, as a mean over polarisations (9.7 across c and 0.00 along c). That is summed over the 2 transitions within about 0.03 eV of the lowest.", "Some polarisation reaches 1 per μm at 1.08 eV, and at 1.36 eV all of them do, a spread of 0.28 eV. By axis, it is first reached at 1.08 eV across c and 1.36 eV along c.", "Up to 8 eV, the mean ε₂, smoothed by 0.1 eV, has a peak of 14 at 3.7 eV.", "Light of 589 nm lies above the direct gap, so the index there is the real part of a complex one, which we haven't tested and which can change fast with the wavelength. The mean index rises by 0.4944 from 656 to 486 nm, for an Abbe number of 5.0, which doesn't count, since the crystal absorbs at or near those wavelengths.", "Sunlight (AM1.5G) offers 45.8 mA/cm² above the band gap of 1.05 eV, of which a film 500 nm thick on a mirror, with no reflection at its front, absorbs 43.9. With only the radiative loss of a perfect absorber with that gap, a film's efficiency would be 30.5%.", "Spin–orbit coupling, which is left out, narrows the least direct gap by 0.30 eV, and may move the onsets by as much. The absorption at 589 nm could then be much stronger. A solar cell's efficiency could be far from this one."]}, "run_times": {"this_property": ["HSE06 single point, 2 runs (6 atoms, 144 k-points): 7 s each on 16 vCPUs (AMD EPYC).", "r²SCAN+rVV10 single point with independent-particle optics (6 atoms, 243 k-points, 76 bands, k·p interpolation between the k-points): 19 s on 4 vCPUs (AMD EPYC).", "r²SCAN+rVV10 single point with independent-particle optics (6 atoms, 243 k-points, 1 k-point for the optics, 10 empty bands): 9 s on 4 vCPUs (AMD EPYC).", "Together these used 5.6 vCPU-minutes."]}}